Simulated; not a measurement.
{"formula": "Zr5B2Te", "space_group": "I4/mcm", "property": "magnetic ground state among collinear orders", "method": {"name": "r²SCAN", "program": "dft", "known_error": "On metals with no moment on V to Ni or in an f shell in our tests, it told rightly whether a magnet has a net moment or is an antiferromagnet in 4 of 7, gave moments to 7 of 18 that have no magnetic order, and made weak magnets' moments several times too large. Its competing phases and elements may have used any of our builds. Put on one zero, their energies agreed within 0.13 meV per atom in nine of ten, but about one magnetic run in fifty ended in another state."}, "notes": ["The moments are spins alone, and a site's is that within a sphere whose radius is about 0.4 of its atom's shortest bond.", "A label such as Zr1 counts that element's sites, in the structure's order.", "The values with spin–orbit coupling rest on a further run, with no atom moved and the spins started along c. All the others leave it out."], "caution": "Some of these results are doubtful; see the notes after them.", "values": {"magnetic_order": "ferromagnetic", "kind_of_order_is_decided_in_this_method": false, "net_moment_μB_per_formula_unit": 0.64, "magnetisation_T": 0.051, "site_moments_μB": {"Zr1": 0.13, "Zr2": 0.04}, "spin_polarisation_at_fermi_level_percent": -11, "with_spin_orbit": {"sizes_of_spin_moments_μB": {"Zr": {"from": 0.05, "to": 0.17}}, "net_spin_moment_μB_per_formula_unit": 0.76}, "without_it_on_the_same_k_points": {"sizes_of_spin_moments_μB": {"Zr": {"from": 0.05, "to": 0.17}}, "net_spin_moment_μB_per_formula_unit": 0.77}, "list_of_orders": [{"order": "parallel spins", "energy_meV_per_magnetic_atom": 0}, {"order": "no moments", "energy_meV_per_magnetic_atom": 5.7}]}, "structure": {"cell": {"a": 6.714, "c": 12.785}, "sites": [["Zr", "4c", 0, 0, 0], ["Zr", "16l", 0.1701, 0.6701, 0.1282], ["B", "8h", 0.3919, 0.8919, 0], ["Te", "4a", 0, 0, 0.25]], "relaxed_in": "r²SCAN", "starting_structure": "a calculated one from the Alexandria database"}, "ground_state": {"method": "r²SCAN", "program": "dft", "energy_above_hull_meV_per_atom": 107}, "notes_on_the_results": {"notes": ["By their coarse meshes of k-points, the list's energies can be several meV off.", "The polarisation is averaged over about 0.1 eV, and is negative since it favours the minority spin.", "The magnetic order is undecided, since the lowest states are too close to rank with confidence. One of them has no moments, and the values are for another. The pairs that Te bridges at over 140° are Zr–Te–Zr at 6.39 Å (180°). DFT often gives a metal weak moments that the real one lacks, so this one's may not be real.", "No state is clearly lower than this one, of those found from seven collinear starts. The list's distances and energies, per magnetic atom, are from rougher runs with fewer k-points, on the structure relaxed from parallel spins. With the two compared states relaxed and with the full k-points, the best other state lies 0.4 meV per magnetic atom higher. Most of the moment lies outside the spheres of the atoms that count as magnetic, so these energies aren't couplings between those atoms' spins. One rougher run, whose opposed spins are slight within the atomic spheres, ended 0.9 meV per magnetic atom above parallel spins, and isn't counted among the other states. The atoms that count as magnetic here are 1/5 of the Zr."]}}